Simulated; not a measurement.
{"formula": "Sc2FeSn2", "space_group": "C2/m", "property": "Bader charges", "method": {"name": "r²SCAN, with Bader's analysis of the density", "program": "our DFT code", "known_error": "In our tests on over 100 crystals, our DFT code's and VASP's mean charges of an element differed by 0.01 e in the median, and by about 0.3 e at most, in perchlorates, where our DFT code's match a calculation with all the electrons."}, "notes": ["Sites are numbered by element in the order of the structure's list, and are given only where an element's atoms differ by 0.05 e or more.", "A Bader charge is not an oxidation state: in a salt it's usually smaller, and in an alloy it also counts how the atoms share the space.", "Our own script averages the atoms' charges, and gives any maximum of the density on a bond between two like atoms of a non-metal or metalloid to those atoms.", "Electrons between the atoms, as in an electride, count as an atom's unless the density has a maximum there.", "The values leave out spin–orbit coupling.", "The remaining notes are on the crystal's structure and ground state.", "r²SCAN puts the magnetic metals Cr, Fe and Co too low in energy beside many of their compounds, so one that has been made can seem unstable, most of all where that element is among its competing phases.", "r²SCAN can give a metal moments that are too large, or that the real one lacks, and can choose the wrong order."], "values": {"mean_charges_e": {"Sc": 1.47, "Fe": -0.41, "Sn": -1.27}, "charges_of_unlike_sites_e": {"Sn1": -1.02, "Sn2": -1.51}, "mean_basin_volumes_Å3": {"Sc": 13.1, "Fe": 18.0, "Sn": 31.2}}, "structure": {"cell": {"a": 10.645, "b": 4.318, "c": 10.378, "beta": 116.73}, "sites": [["Sc", "4i", 0.0219, 0, 0.3414], ["Sc", "4i", 0.1759, 0, 0.1024], ["Fe", "4i", 0.2913, 0, 0.6426], ["Sn", "4i", 0.35, 0, 0.416], ["Sn", "4i", 0.4675, 0, 0.1225]], "relaxed_in": "r²SCAN", "starting_structure": "a calculated one from the Open Quantum Materials Database"}, "ground_state": {"method": "r²SCAN", "program": "our DFT code", "energy_above_hull_meV_per_atom": 137, "magnetic_order": "antiferromagnetic"}, "run_times": {"this_property": ["Our DFT code, r²SCAN single point with Bader charges (20 atoms, 256 k-points, spin-polarised): 1.7 min on 16 vCPUs (Intel Xeon)."]}}